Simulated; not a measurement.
{"formula": "C14H22O2", "space_group": "P2_1", "property": "relaxed structure and formation energy", "method": {"name": "r²SCAN+rVV10", "program": "dft", "known_error": "On molecular and organic crystals with hydrogen in our tests, none with a Hubbard U, it put 14 formation energies 0.1 eV per atom below their measured enthalpies, and made volumes 5% too small, on average. Its competing phases and elements may have used any of our builds. Put on one zero, their energies agreed within 0.13 meV per atom in nine of ten, but about one magnetic run in fifty ended in another state."}, "notes": ["The hull is built from a list of measured and predicted phases of these elements, in the same method. Most of those were relaxed by a learned potential and then loosely by DFT, which in a few left the potential's cell as it was.", "The formation energy leaves out zero-point energy, which matters with so much hydrogen.", "The cohesive energy is relative to free atoms, and not to free molecules.", "An organic compound can lie far above the hull and still keep, since its bonds change only over high barriers.", "The groups are judged by their atoms' distances, and leave out bonds to metals.", "A label such as C1 counts that element's sites, in the structure's order.", "The formation energy is relative to graphite, H₂ molecules and O₂ molecules.", "Our list of phases has no other structure of this formula, so none was compared.", "In a crystal of molecules, the gap in r²SCAN+rVV10 was typically 35 to 45% narrower than by G₀W₀ in our tests."], "values": {"formation_energy_eV_per_atom": -0.225, "energy_above_hull_meV_per_atom": 96, "cohesive_energy_eV_per_atom": 4.57, "band_gap_eV": 4.15, "gap_is_direct": true, "least_direct_gap_eV": 4.15, "density_g_per_cm3": 1.3, "volume_Å3_per_atom": 7.49, "magnetic_order": "none", "covalent_groups_of_non_metals_per_formula_unit": {"C14H22O2": 1}, "dimensions_of_bonding": 0, "is_polar": true, "nearest_neighbours_Å": {"H–O": 0.97, "C–H": 1.09, "C–O": 1.22, "C–C": 1.5}, "neighbours": {"C1, C2, C8, C10, C11, C12 and C14": "2 H at 1.09 to 1.10 Å (106 to 108° apart) and 2 C at 1.50 to 1.55 Å (C–C–C 104 to 113°)", "C3": "4 C (1 at 1.52 and 3 at 1.53 Å)", "C4, C5 and C6": "1 H at 1.10 Å and 3 C at 1.52 to 1.54 Å", "C7": "3 H at 1.09 Å and 1 C at 1.53 Å", "C9": "1 H at 1.10 Å, 1 O at 1.42 Å and 2 C at 1.53 and 1.55 Å", "C13": "1 O at 1.22 Å and 2 C at 1.50 Å", "H1, H2, H3, H4, H5, H6, H7, H8, H9, H10, H11, H12, H13, H14, H15, H16, H17, H19, H20, H21 and H22": "1 C at 1.09 to 1.10 Å", "H18": "1 O at 0.97 Å, facing 1 O at 1.93 Å (O–H···O 150°)", "O1": "1 H at 0.97 Å and 1 C at 1.42 Å", "O2": "1 C at 1.22 Å"}, "lowest_mixture_of_other_formulas": [{"formula": "CH4", "space_group": "I-43m", "share_of_atoms": 0.592, "formation_energy_eV_per_atom": -0.258, "structure_is_from": "the Materials Project"}, {"formula": "C", "share_of_atoms": 0.25}, {"formula": "H2O", "space_group": "R-3", "share_of_atoms": 0.158, "formation_energy_eV_per_atom": -1.067, "structure_is_from": "the Materials Project"}], "energy_above_that_mixture_meV_per_atom": 96}, "structure": {"cell": {"a": 9.482, "b": 6.288, "c": 9.881, "beta": 104.9}, "sites": [["C", "2a", 0.0252, 0, 0.2845], ["C", "2a", 0.0242, 0.9318, 0.8384], ["C", "2a", 0.1262, 0.6007, 0.7532], ["C", "2a", 0.1301, 0.338, 0.2102], ["C", "2a", 0.1352, 0.754, 0.876], ["C", "2a", 0.1445, 0.1698, 0.3259], ["C", "2a", 0.1579, 0.7122, 0.6264], ["C", "2a", 0.2446, 0.5132, 0.2577], ["C", "2a", 0.2534, 0.4504, 0.8168], ["C", "2a", 0.2971, 0.0732, 0.3606], ["C", "2a", 0.2973, 0.8078, 0.9263], ["C", "2a", 0.3746, 0.5991, 0.9026], ["C", "2a", 0.397, 0.4283, 0.3103], ["C", "2a", 0.4154, 0.2429, 0.4091], ["H", "2a", 0.0307, 0.0362, 0.9286], ["H", "2a", 0.0358, 0.8845, 0.3692], ["H", "2a", 0.0406, 0.9124, 0.193], ["H", "2a", 0.0473, 0.0326, 0.7561], ["H", "2a", 0.0859, 0.8474, 0.5917], ["H", "2a", 0.1064, 0.6584, 0.9584], ["H", "2a", 0.1329, 0.25, 0.4213], ["H", "2a", 0.1535, 0.2569, 0.1194], ["H", "2a", 0.1426, 0.5997, 0.5397], ["H", "2a", 0.2192, 0.5988, 0.3455], ["H", "2a", 0.2183, 0.3398, 0.8883], ["H", "2a", 0.243, 0.6293, 0.1752], ["H", "2a", 0.2697, 0.7715, 0.6496], ["H", "2a", 0.3078, 0.9547, 0.4436], ["H", "2a", 0.3144, -0.0094, 0.2684], ["H", "2a", 0.3245, 0.9367, 0.8634], ["H", "2a", 0.3287, 0.8599, 0.0356], ["H", "2a", 0.3708, 0.2343, 0.7489], ["H", "2a", 0.4052, 0.3062, 0.5099], ["H", "2a", 0.4317, 0.5251, 1.0014], ["H", "2a", 0.455, 0.6282, 0.8428], ["H", "2a", 0.4747, 0.6784, 0.5758], ["O", "2a", 0.2927, 0.333, 0.7094], ["O", "2a", 0.5004, 0.508, 0.2766]], "relaxed_in": "r²SCAN+rVV10", "before_relaxation": {"source": "a measured one from the Crystallography Open Database", "space_group": "P2_1", "cell": {"a": 9.555, "b": 6.418, "c": 10.128, "beta": 104.11}, "sites": [["C", "2a", 0.0256, 0, 0.2872], ["C", "2a", 0.027, 0.9212, 0.8373], ["C", "2a", 0.1259, 0.5953, 0.7509], ["C", "2a", 0.1267, 0.3326, 0.2101], ["C", "2a", 0.1349, 0.7432, 0.8716], ["C", "2a", 0.1418, 0.1702, 0.3245], ["C", "2a", 0.161, 0.7043, 0.6283], ["C", "2a", 0.2375, 0.5079, 0.2549], ["C", "2a", 0.249, 0.4436, 0.8131], ["C", "2a", 0.2943, 0.0786, 0.3581], ["C", "2a", 0.2965, 0.7911, 0.9218], ["C", "2a", 0.37, 0.5847, 0.8959], ["C", "2a", 0.3897, 0.4288, 0.3071], ["C", "2a", 0.4093, 0.2489, 0.4044], ["H", "2a", 0.0348, 0.0126, 0.9165], ["H", "2a", 0.0359, 0.9026, 0.3615], ["H", "2a", 0.0423, 0.9186, 0.211], ["H", "2a", 0.0511, 0.0186, 0.7621], ["H", "2a", 0.1021, 0.8266, 0.5962], ["H", "2a", 0.1101, 0.6556, 0.9455], ["H", "2a", 0.1319, 0.2446, 0.4076], ["H", "2a", 0.1486, 0.2616, 0.1285], ["H", "2a", 0.151, 0.6076, 0.555], ["H", "2a", 0.213, 0.5816, 0.3293], ["H", "2a", 0.2192, 0.3476, 0.8747], ["H", "2a", 0.2332, 0.6086, 0.1824], ["H", "2a", 0.254, 0.7546, 0.6473], ["H", "2a", 0.3029, 0.9746, 0.4328], ["H", "2a", 0.3129, 0.0046, 0.2801], ["H", "2a", 0.3228, 0.9106, 0.8694], ["H", "2a", 0.3248, 0.8326, 0.0172], ["H", "2a", 0.34, 0.2506, 0.744], ["H", "2a", 0.4015, 0.3046, 0.49], ["H", "2a", 0.416, 0.5206, 0.98], ["H", "2a", 0.442, 0.6116, 0.837], ["H", "2a", 0.495, 0.6916, 0.5815], ["O", "2a", 0.2879, 0.3253, 0.7083], ["O", "2a", 0.4912, 0.5102, 0.2737]]}}, "measured": ["Measured at 150 K: a = 9.555 Å, b = 6.418 Å, c = 10.128 Å and β = 104.11° (Journal of Organic Chemistry, 2005; COD 4020055). The relaxed volume is 5.5% smaller. In the measured cell, the relaxed fractional coordinates put every atom but H within 0.10 Å of its measured place, and every H within 0.32 Å. A measured place of H is often rough, above all where it was found with X-rays, which hardly see H and put it too near the atom that it is bonded to."], "notes_on_the_results": {"notes": ["DFT reaches this structure both by itself and after a learned potential has taken the relaxation's first steps. No distortion of lower symmetry was looked for, except any that an order of spins or orbitals brings, so the crystal may be unstable against one.", "Its volume ends 5% smaller than in the measured structure from which it began. The calculation leaves out thermal and zero-point expansion.", "The strongest bonds, judged by their lengths, form separate C₁₄H₂₂O₂ groups, and the shortest contact between those is H–O at 1.93 Å. Between atoms other than H it is O–O at 2.81 Å.", "No moments survive from a start with parallel spins.", "The band gap is direct, at the zone-boundary point k = (0, 0, 0.5). The valence bands are as high at the zone-boundary point k = (0.5, 0, 0), to within 0.01 eV. Here k is in the reciprocal axes of the conventional cell."]}, "run_times": {"relaxation_and_ground_state": ["The learned potential PET-MAD, first guess at the structure, which DFT may not use (76 atoms): 2.5 min on 4 vCPUs (AMD EPYC).", "r²SCAN+rVV10 single point, 2 runs (76 atoms, 18 k-points, spin-polarised): 23 to 32 s each on 16 vCPUs (Intel Xeon).", "r²SCAN+rVV10 relaxation, 5 runs (76 atoms): from 15 s (18 k-points, 2 steps) to 49 s (60 k-points, 2 steps) on 16 vCPUs (Intel Xeon), summing to 3.4 min.", "r²SCAN+rVV10 single point with band energies, 2 runs (76 atoms, 18 k-points): 30 s (bands at 25 k-points) and 56 s (bands at 73 k-points) on 16 vCPUs (Intel Xeon).", "Together these used 1.7 vCPU-hours."]}}